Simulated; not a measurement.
{"formula": "MnSbTe2I", "space_group": "C2/m", "property": "altermagnetism and spin splitting", "method": {"name": "r²SCAN+rVV10", "program": "dft", "known_error": "Its classing of a given order agreed with a second analysis for all 137 antiferromagnets in our tests, so it is as sure as the calculated order and structure."}, "notes": ["In the calculated order, spins are parallel out to 4.22 Å, and opposed in all of the Mn1–Mn2 pairs at 5.34 Å and in all at 6.80 Å. An element's sites are numbered as they come in the structure. The real crystal's pattern can be another.", "The values leave out spin–orbit coupling.", "The remaining notes are on the crystal's structure and ground state.", "Without a U, the gap in r²SCAN+rVV10 of a compound with moments on an open d shell can be several times too narrow.", "With spin–orbit coupling a gap in r²SCAN+rVV10 is usually too narrow, so it needn't be nearer the real one than the gap without.", "r²SCAN+rVV10 can choose the wrong magnetic order, or give one to a crystal that really has none."], "caution": "The crystal's structure or ground state is in some doubt; see the notes after the results.", "structure": {"cell": {"a": 13.977, "b": 4.22, "c": 10.673, "beta": 89.51}, "sites": [["Mn", "2a", 0, 0, 0], ["Mn", "2c", 0, 0, 0.5], ["Sb", "4i", 0.2877, 0, 0.187], ["Te", "4i", 0.0735, 0, 0.7538], ["Te", "4i", 0.3633, 0, 0.9404], ["I", "4i", 0.3692, 0, 0.5726]], "relaxed_in": "r²SCAN+rVV10", "starting_structure": "a calculated one, made by putting other elements into a structure from the Materials Project or the Crystallography Open Database and relaxing it with the learned potential PET-OMat"}, "values": {"is_altermagnet": false, "largest_spin_moment_within_a_sphere_μB": 4.5}, "ground_state": {"method": "r²SCAN+rVV10", "program": "dft", "energy_above_hull_meV_per_atom": 10, "magnetic_order": "antiferromagnetic"}, "notes_on_the_results": {"notes": ["It isn't an altermagnet, since a translation takes one spin's atoms to the other's, which makes the two spins' bands the same at every k-point. None of the orders that were searched is one.", "The remaining notes are on the crystal's structure and ground state.", "The ground state's band edges weren't searched for again with spin–orbit coupling, so its gap with that may be too wide."]}}